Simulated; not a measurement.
{"formula": "CdMnCrS4", "space_group": "Imma", "property": "orbital make-up of the electronic states", "method": {"name": "r²SCAN, with Löwdin's projections of the states", "program": "our DFT code", "known_error": "In our tests on 61 crystals, our DFT code and VASP agreed within 0.05 eV on a centre and 1 point on a share nine times in ten, but another choice of orbitals often changes a share by 10 to 60% of itself, and typically moves a centre by 0.1 eV, or by 0.3 for an early metal's d and 0.7 for a metal's p."}, "notes": ["Our DFT code projects the states on free atoms' orbitals, made orthogonal by Löwdin's method, and our own script averages over energy, so counts and shares are approximate.", "A shell's centre is the mean energy of the middle 80% of its filled states, over all its element's atoms, and its marks are the means around their 10% and 90% points. Its count includes its share of the bonds, so a formally empty shell has one too.", "In our tests against measurement (in arXiv:1505.05245 and arXiv:2007.11150), r²SCAN put the d states of Zn and Cd 1.6 to 3.2 eV too high.", "Energies are from the Fermi level, and states are counted down to −12 eV, or −17 for Cd 4d, Cr 3d and S 3p. A shell may have gaps between its marks, so its centre is a mean and needn't be a level. Weight in a distant band can pull a mark far out, and the centre too.", "Densities of states are of both spins, and are converged to about 5%, except beside narrow peaks and in dips. Those at the Fermi level are averaged over about 0.1 eV, so beside a steep edge they take in its tail.", "The rest of the states lies in shells that aren't named, such as most elements' outer s, or in no orbital, as between the atoms. Most metals' empty p shells aren't projected on, so their neighbours' counts and shares take in part of that weight.", "The remaining notes are on the crystal's structure and ground state.", "Without a U, r²SCAN can turn an insulating sulfide or selenide with moments into a metal, as r²SCAN did GaV₄S₈ in our tests, though most such metals had no gap in HSE06 either.", "r²SCAN can give a metal moments that are too large, or that the real one lacks, and can choose the wrong order."], "values": {"filled_shells": {"Cd 4d": {"electrons_per_atom": 10.0, "centre_eV": -8.74, "lower_mark_eV": -8.9, "upper_mark_eV": -8.2}, "Mn 3d": {"electrons_per_atom": 5.2, "centre_eV": -3.61, "lower_mark_eV": -5.0, "upper_mark_eV": -1.8}, "Cr 3d": {"electrons_per_atom": 4.6, "centre_eV": -2.69, "lower_mark_eV": -5.8, "upper_mark_eV": -1.3}, "S 3p": {"electrons_per_atom": 4.9, "centre_eV": -3.41, "lower_mark_eV": -5.6, "upper_mark_eV": -1.4}}, "states_at_the_fermi_level_per_eV_per_atom": 0.26, "mean_states_per_eV_per_atom_in_ranges_from_the_fermi_level": {"−1.5 to 0 eV": 0.31, "−0.3 to 0 eV": 0.26, "0 to 0.3 eV": 0.26, "0 to 1.5 eV": 0.23}, "shares_at_the_fermi_level_percent": {"S 3p": 60, "Mn 3d": 29, "Cr 3d": 5, "Cd 4d": 1, "the rest": 6}, "states_at_the_fermi_level_per_eV_per_atom_of_its_element": {"Cd 4d": 0.01, "Mn 3d": 0.53, "Cr 3d": 0.085, "S 3p": 0.27}}, "structure": {"cell": {"a": 7.249, "b": 7.267, "c": 10.519}, "sites": [["Cd", "4e", 0, 0.25, 0.6291], ["Mn", "4c", 0.25, 0.25, 0.25], ["Cr", "4a", 0, 0, 0], ["S", "8h", 0, 0.0271, 0.2296], ["S", "8i", 0.221, 0.25, 0.0105]], "relaxed_in": "r²SCAN", "starting_structure": "a calculated one from the Alexandria database"}, "ground_state": {"method": "r²SCAN", "program": "our DFT code", "energy_above_hull_meV_per_atom": 30, "magnetic_order": "ferromagnetic"}, "notes_on_the_results": {"notes": ["Within 1.5 eV of the Fermi level the density of states, per eV and atom and averaged over about 0.1 eV, is highest (0.60) at the upper end of that range. Within 1.5 eV of the Fermi level it is lowest (0.039) at +0.85 eV."]}, "run_times": {"this_property": ["Our DFT code, r²SCAN single point with density of states (14 atoms, 7×7×7 k-mesh, 13×13×13 k-mesh for the density of states, spin-polarised): 4.8 min on 16 vCPUs (Intel Xeon)."]}}